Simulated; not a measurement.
{"formula": "YIrGa", "space_group": "Pnma", "property": "surface energy and work function", "of": {"face": "(1 0 0)", "termination": "Y, with Ga at 0.93 Å beneath it as cut"}, "method": {"name": "r²SCAN on a slab", "program": "dft", "known_error": "In our r²SCAN tests, work functions were 0.2 eV too low on average and up to 0.7 (37 faces of 16 crystals), and five elements' mean surface energies within 21% of measurement; compounds' are untested."}, "notes": ["The surface stress is rough: in our test on one face of a metal, it went from 0.8 to 1.9 N/m with the mesh and the thickness.", "The cut breaks 18.0 Y–Ga (3.10 to 3.19 Å), 12.0 Y–Ir (3.02 Å), 12.0 Y–Y (3.54 to 3.64 Å) and 6.0 Ir–Ga (2.65 Å) bonds per nm², for the two new faces together.", "The slab is bare and stoichiometric. A learned potential (PET-OMat) chose its cut and starting positions, from which r²SCAN relaxed it. A reconstruction may have been missed, and no other thickness was tried.", "The values leave out spin–orbit coupling."], "structure": {"cell": {"a": 6.834, "b": 4.318, "c": 7.702}, "sites": [["Y", "4c", 0.0217, 0.25, 0.1893], ["Ir", "4c", 0.2734, 0.25, 0.8913], ["Ga", "4c", 0.1582, 0.25, 0.5701]], "relaxed_in": "r²SCAN", "starting_structure": "a calculated one from the Materials Project", "slab": {"atoms": 24, "thickness_A": 13.7, "surface_cell": {"a": 4.32, "b": 7.7, "gamma": 90.0}}}, "values": {"surface_energy_J_per_m2": 1.46, "work_function_eV": 2.73, "tensile_surface_stress_averaged_over_directions_N_per_m": 1.8, "outer_atoms_move_out_from_slab_middle_A": {"Y": -0.21}}, "ground_state": {"method": "r²SCAN", "program": "dft", "energy_above_hull_meV_per_atom": 0, "magnetic_order": "none"}, "run_times": {"this_property": ["The learned potential PET-OMat, first guess at the structure, which DFT may not use (12 atoms): 8 s on 4 vCPUs (Intel Xeon).", "The learned potential PET-OMat, screening and relaxations of candidate slabs, 4 runs (at most 112 atoms): from 33 s (1 face) to 3.1 min (13 faces) on 16 vCPUs, summing to 5.3 min.", "r²SCAN relaxation in a fixed cell, 2 runs (cell with vacuum): 68 s (24 atoms, 45 k-points, 5 steps) and 1.8 min (36 atoms, 36 k-points, 8 steps) on 16 vCPUs (Intel Xeon).", "r²SCAN relaxation in a fixed cell (24 atoms, 54 k-points, cell with vacuum, 5 steps): 3.6 min on 4 vCPUs (Intel Xeon Platinum 8259CL).", "r²SCAN single point, 2 runs (cell with vacuum): 55 s (24 atoms, 104 k-points) and 75 s (36 atoms, 78 k-points) on 16 vCPUs (Intel Xeon).", "r²SCAN single point, 4 runs: from 82 s (12 atoms, 1,040 k-points) to 2.7 min (12 atoms, 1,014 k-points) on 4 vCPUs (Intel Xeon), summing to 6.9 min.", "Together these used 3.5 vCPU-hours.", "These runs were for 3 cuts of its faces together."]}}